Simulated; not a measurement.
{"formula": "Rb2BiPuO6", "space_group": "Fm-3m", "property": "relaxed structure and formation energy", "method": {"name": "r²SCAN+U (U = 1 eV on Pu)", "program": "dft", "known_error": "On 18 oxides and halides of Np and Pu in our tests, each left out of the fit of its elements' energies, it missed measured formation enthalpies by 0.04 eV per atom on average, but, partly against estimated enthalpies, it put some halides 0.05 to 0.27 too low."}, "notes": ["A learned potential took the relaxation's first steps, and DFT finished it. No distortion of lower symmetry was looked for, except any that an order of spins or orbitals brings, so the crystal may be unstable against one.", "The values with spin–orbit coupling rest on a further run, with no atom moved and the spins started along c. All the others leave it out. Without spin–orbit coupling, the formation energy of a compound of Pb or Bi is probably too low.", "The hull is built from a list of measured and predicted phases of these elements, in the same method. Most of those were relaxed by a learned potential and then loosely by DFT, which in a few left the potential's cell as it was.", "The energies of the metals with a U, and of O₂, F₂ and Cl₂, each have a shift that is fitted to measured formation enthalpies.", "The density takes Pu's mass number as 244.", "The formation energy is relative to bcc Rb, rhombohedral Bi, Pu's fitted energy and O₂'s fitted energy.", "Our list of phases has no other structure of this formula, so none was compared.", "The moments on plutonium are the spins alone, without the orbital moment, which opposes the spin and is usually as large or larger. The real moments on plutonium, and their order, may be quite different, or they may vanish.", "Plutonium has no stable isotope, so this crystal is radioactive.", "Its gap is called direct or indirect in the zone of the magnetic cell, which is twice as large as the crystal's primitive cell and folds its bands.", "The formation energy isn't corrected for spin–orbit coupling.", "In our tests on NpO₂ and PuO₂, the gap in r²SCAN+U was 0.9 to 1.4 eV too narrow (against the measured gaps in McCleskey et al., J. Appl. Phys. 113, 013515, 2013).", "With spin–orbit coupling a gap in r²SCAN+U is usually too narrow, so it needn't be nearer the real one than the gap without.", "r²SCAN+U can choose the wrong magnetic order, or give one to a crystal that really has none."], "caution": "Some of these results are doubtful; see the notes after them.", "values": {"formation_energy_eV_per_atom": -2.053, "energy_above_hull_meV_per_atom": 20, "band_gap_eV": 1.39, "gap_is_direct": false, "least_direct_gap_eV": 1.53, "density_g_per_cm3": 7.32, "volume_Å3_per_atom": 16.34, "magnetic_order": "antiferromagnetic", "kind_of_order_is_decided_in_this_method": true, "net_moment_μB_per_formula_unit": 0.0, "band_gap_with_spin_orbit_eV": 0.77, "dimensions_of_bonding": 3, "is_polar": false, "nearest_neighbours_Å": {"Pu–O": 2.02, "Bi–O": 2.32, "Rb–O": 3.07}, "neighbours": {"Rb": "12 O at 3.07 Å [RbO₁₂ cuboctahedron]", "Bi": "6 O at 2.32 Å [BiO₆ octahedron]", "Pu": "6 O at 2.02 Å [PuO₆ octahedron]", "O": "1 Pu at 2.02 Å, 1 Bi at 2.32 Å and 4 Rb at 3.07 Å"}, "shortest_distances_of_other_pairs_Å": {"Rb–Bi": 3.76, "Rb–Pu": 3.76}, "lowest_mixture_of_other_formulas": [{"formula": "Rb2PuO4", "space_group": "I4/mmm", "share_of_atoms": 0.467, "formation_energy_eV_per_atom": -2.441, "structure_is_from": "the Materials Project"}, {"formula": "Bi4O7", "space_group": "P-1", "share_of_atoms": 0.183, "formation_energy_eV_per_atom": -1.291, "structure_is_from": "the Materials Project"}, {"formula": "Rb2Pu2O7", "space_group": "P-1", "share_of_atoms": 0.183, "formation_energy_eV_per_atom": -2.572, "structure_is_by_analogy": true}, {"formula": "RbBiO3", "space_group": "R-3", "share_of_atoms": 0.167, "formation_energy_eV_per_atom": -1.353, "structure_is_by_analogy": true}], "energy_above_that_mixture_meV_per_atom": 20}, "structure": {"cell": {"a": 8.679}, "sites": [["Rb", "8c", 0.25, 0.25, 0.25], ["Bi", "4a", 0, 0, 0], ["Pu", "4b", 0.5, 0.5, 0.5], ["O", "24e", 0.2673, 0, 0]], "relaxed_in": "r²SCAN+U (U = 1 eV on Pu)", "before_relaxation": {"source": "a calculated one from the Alexandria database", "space_group": "Fm-3m", "cell": {"a": 8.789}, "sites": [["Rb", "8c", 0.25, 0.25, 0.25], ["Bi", "4a", 0, 0, 0], ["Pu", "4b", 0.5, 0.5, 0.5], ["O", "24e", 0.2688, 0, 0]]}}, "notes_on_the_results": {"notes": ["Through its 6 O, Bi shares corners with 6 Pu. Through its 6 O, Pu shares corners with 6 Bi. That count leaves out Rb.", "The relaxed crystal is itself among the listed phases, one from Alexandria.", "Occupations of the f shells' natural orbitals, out of 1 for each spin, with U = 1 eV on Pu: Pu, majority 0.99, 0.54 × 2, 0.53, 0.23 × 3 and minority 0.33, 0.32 × 2, 0.19 × 3, 0.00. These 5f orbitals are found without spin–orbit coupling, which would mix them, so the real states are combinations of them.", "The electrons with a U may settle in several states, and this is the lowest that a search found in this cell."]}, "run_times": {"relaxation_and_ground_state": ["The learned potential PET-OMat, first guess at the structure, which DFT may not use (10 atoms): 8 s on 4 vCPUs (Intel Xeon).", "r²SCAN+U single point, 18 runs: from 7 s (10 atoms, 4×4×4 k-mesh, light settings) to 48 s (20 atoms, 32 k-points, spin-polarised, light settings) on 4 vCPUs (Intel Xeon), summing to 8.1 min.", "r²SCAN+U single point (20 atoms, 108 k-points, spin-polarised): 16 s on 16 vCPUs (AMD EPYC).", "r²SCAN+U search for the lowest filling of the orbitals, 4 runs (16 k-points, spin-polarised, light settings): from 25 s (20 atoms) to 2.1 min (10 atoms) on 4 vCPUs (Intel Xeon), summing to 5.0 min.", "r²SCAN+U relaxation (10 atoms, 4×4×4 k-mesh, spin-polarised, 5 steps): 47 s on 4 vCPUs (Intel Xeon).", "r²SCAN+U relaxation, 4 runs (spin-polarised): from 14 s (10 atoms, 6×6×6 k-mesh, 3 steps) to 72 s (10 atoms, 6×6×6 k-mesh, 7 steps) on 16 vCPUs, summing to 3.2 min.", "r²SCAN+U single point with band energies, 2 runs (20 atoms, 108 k-points, spin-polarised): 17 s (bands at 19 k-points) and 21 s (bands at 40 k-points) on 16 vCPUs (AMD EPYC).", "r²SCAN+U single point with band energies (20 atoms, 25 k-points, bands at 8 k-points, spin-polarised): 38 s on 4 vCPUs (Intel Xeon).", "r²SCAN+U+SOC single point with band energies, 2 runs (20 atoms, 25 k-points): 58 s (bands at 8 k-points) and 17 min (with a search for the band edges over many further k-points) on 16 vCPUs.", "Together these used 6.8 vCPU-hours."]}}